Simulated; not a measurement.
{"formula": "Ga0.75V0.25N", "space_group": "P6_3mc", "property": "random alloy", "of": {"alloy": "Ga1-xVxN", "x": 0.25}, "method": {"name": "r²SCAN on a special quasirandom cell of 64 atoms, at 0 K and without the entropy of mixing; the gap is HSE06's without spin–orbit coupling, from that cell's highest filled level to its lowest empty one", "program": "The DFT code, and icet 4.0 for the arrangement", "known_error": "In our tests on 44 magnetic insulators of 3d metals, HSE06 missed the measured gap, mostly an edge of absorption, by 0.7 eV on average, and was usually too wide."}, "notes": ["The gap is that of one small arrangement, whose outermost levels may lie on a few atoms, so it can differ in a larger cell.", "The cell's spins were started in the antiferromagnetic order that was found for VN. No other start was tried, so a lower state may exist, and a real alloy's spins may be disordered. The mixing energy is taken from each end member's own lowest state, which for GaN has no moments.", "Without a U, r²SCAN's gap in a compound with moments on an open d shell can be several times too narrow, or missing.", "HSE06 can hold up the moments of an open d shell, and open a false gap in a compound that is really a metal, or make a real gap far too wide.", "r²SCAN can choose the wrong magnetic order for an end member, or give one to a crystal that really has none.", "The distances are means over each shared site's 4 nearest atoms.", "The formation energy is relative to α-Ga, bcc V and N₂ molecules.", "Our list of phases has no other structure of this formula, so none was compared."], "structure": {"cell": {"a": 3.213, "c": 5.174}, "sites": [[{"Ga": 0.75, "V": 0.25}, "2b", "1/3", "2/3", 0], ["N", "2b", "1/3", "2/3", 0.3803]], "relaxed_in": "r²SCAN", "starting_structure": "one between the relaxed GaN and VN, both begun in the structure of GaN, which is a calculated one from the Materials Project"}, "values": {"band_gap_eV": 2.24, "mixing_energy_meV_per_atom": 125.4, "interaction_parameter_eV_per_shared_site": 1.337, "formation_energy_eV_per_atom": -0.667, "net_spin_moment_μB_per_atom": null, "mean_sizes_of_spin_moments_in_atomic_spheres_μB": {"V": 1.41}, "density_g_per_cm3": 5.67, "volume_Å3_per_atom": 11.56, "volume_above_vegards_law_percent": 4.1, "mean_nearest_neighbour_distances_Å": {"Ga–N": 1.95, "V–N": 1.98}}, "ground_state": {"method": "r²SCAN", "program": "dft", "energy_above_hull_meV_per_atom": 162}, "notes_on_the_results": {"notes": ["VN relaxes far from this structure, into space group P6_3/mmc, and the mixing energy and Vegard's law are taken from that form.", "Among measured and predicted phases the hull is of GaN (P6_3mc) and VN (P-6m2), and lies 37 meV per atom below those end members.", "The cell's net moment of 0.06 μB per atom doesn't count as a value, since it depends on how this one arrangement shares the atoms between the two directions of spin.", "The structure is the supercell's average, in GaN's symmetry, and the atoms lie up to 0.08 Å from its sites. A learned potential took the relaxation's first steps, and DFT finished it."]}, "run_times": {"this_property": ["r²SCAN single point, 36 runs: from 2 s (4 atoms, 1,008 k-points, light settings) to 2.8 min (8 atoms, 576 k-points, spin-polarised, light settings) on 4 vCPUs, summing to 12 min.", "r²SCAN single point, 6 runs (spin-polarised): from 9 s (8 atoms, 540 k-points, light settings) to 25 min (64 atoms, 5×5×5 k-mesh) on 16 vCPUs, summing to 27 min.", "r²SCAN relaxation, 11 runs: from 8 s (4 atoms, 1,029 k-points, 5 steps) to 53 s (4 atoms, 1,089 k-points, spin-polarised, 6 steps) on 4 vCPUs, summing to 4.6 min.", "r²SCAN relaxation, 12 runs: from 9 s (4 atoms, 6,400 k-points, 6 steps) to 29 min (64 atoms, 4×4×4 k-mesh, spin-polarised, 6 steps) on 16 vCPUs, summing to 55 min.", "r²SCAN single point with band energies, 2 runs (4 atoms, 245 k-points): 5 s (bands at 3 k-points) and 13 s (bands at 125 k-points) on 4 vCPUs (Intel Xeon).", "r²SCAN single point with band energies, 3 runs (spin-polarised): from 36 s (4 atoms, 6,400 k-points, bands at 390 k-points) to 49 min (64 atoms, 5×5×5 k-mesh, bands at 129 k-points) on 16 vCPUs, summing to 66 min.", "The learned potential PET-OMat, first guess at the structure, which DFT may not use (4 atoms): 8 s on 4 vCPUs (Intel Xeon).", "The learned potential PET-OMat, relaxations of the shaken end members, with the choice of their supercell (64 atoms): 19 s on 4 vCPUs (AMD EPYC).", "icet and the learned potential PET-OMat, search for a special quasirandom structure, and its relaxation to start DFT from (64 atoms): 25 s on 4 vCPUs (AMD EPYC).", "HSE06 single point with band energies (64 atoms, 8 k-points, bands at 3 k-points, spin-polarised): 13 min on 32 vCPUs (AMD EPYC).", "Together these used 47 vCPU-hours.", "Its runs, timed or not, include those on its pure end members."]}}